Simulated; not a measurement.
{"formula": "BaGaAlO4", "space_group": "C2", "property": "large polarons", "method": {"name": "r²SCAN, by Fröhlich's model and Feynman's solution of it, from the band masses, the Born charges and the vibrations at Γ", "program": "dft", "known_error": "In our tests on six simple semiconductors and halides, the electrons' coupling lay within 20% of the value that follows from measurements in five (listed by Devreese, arXiv:cond-mat/0004497) and was half of it in CuCl (whose measured phonon we took from memory), and holes, edges of d or f bands and compounds of Pb, Bi or Po weren't tested."}, "notes": ["Masses are in electron masses, at the polar phonons' energy from each band edge, and α is the Fröhlich coupling. The model leaves out short-range forces, which can trap a carrier whatever its α.", "Here k is in the reciprocal vectors of the cell that is given.", "The remaining notes are on the crystal's structure and ground state.", "The gap in r²SCAN is typically 20 to 30% too narrow, by our tests."], "values": {"electron_frohlich_coupling": 2.98, "electron_polaron_binding_meV": 135, "electron_polaron_mass_m_e": 0.81, "hole_frohlich_coupling": 7.42, "hole_polaron_binding_meV": null, "hole_polaron_mass_m_e": null, "mean_longitudinal_polar_phonon_meV": 43}, "structure": {"cell": {"a": 9.173, "b": 5.259, "c": 8.917, "beta": 91.87}, "sites": [["Ba", "4c", 0.008, 0, 0.24], ["Ga", "4c", 0.1656, 0.47, 0.5551], ["Al", "4c", 0.1669, 0.522, 0.9451], ["O", "2a", 0, 0.6476, 0], ["O", "2b", 0, 0.2884, 0.5], ["O", "4c", 0.1657, 0.5815, 0.7507], ["O", "4c", 0.1797, 0.7475, 0.435], ["O", "4c", 0.1829, 0.194, 0.9803]], "relaxed_in": "r²SCAN", "starting_structure": "a calculated one from the Alexandria database"}, "ground_state": {"method": "r²SCAN", "program": "dft", "energy_above_hull_meV_per_atom": 14, "magnetic_order": "none"}, "notes_on_the_results": {"notes": ["ε∞ is 3.03 and ε₀ is 11.3, and 1/ε∞ − 1/ε₀, as a mean over directions, is 0.239. The longitudinal polar modes that screen most lie between 14 and 110 meV. One mean stands for them only roughly.", "Electrons, at Γ: the conductivity mass is 0.43, and α uses ⟨√m⟩² = 0.43. Summed over the polar modes, α is 2.98, and with a mean phonon of 43 meV the length √(ħ/2mω) is 14.4 Å. The polaron is bound by 135 meV, and its mass is 0.81.", "Holes, at Γ: the conductivity mass is 2.7, and α uses ⟨√m⟩² = 2.8. Summed over the polar modes, α is 7.42, and with a mean phonon of 44 meV the length √(ħ/2mω) is 5.6 Å. The polaron is bound by 384 meV, and its mass is 86. With the band's anisotropy, the coupling adds to the polaron's mass, to first order, as α = 9.76 would in a round band. By direction and band, the masses run from about 0.94 to 8.2 or more, so one mass stands for them only roughly. The polaron's binding and mass count as no value, since so strongly coupled a carrier may well trap itself and hop, which a large polaron's model doesn't describe. Another valley at the zone-boundary point k = (1, 0, −0.5), 0.11 eV further from the gap, is left out.", "Each band within 0.12 eV of an edge is calculated out to 0.4 Å⁻¹ from it, and interpolated smoothly between the calculated directions. The conductivity mass is from the carriers' mean squared speed in those bands, by Boltzmann's weights. Their kT is set to two fifths of the phonons' energy, so that a parabolic band's current would be carried at that energy.", "For the coupling and the range of masses, a band is taken as a parabola in each direction, which understates α and the polaron's mass where it flattens further out. Where it doesn't reach the phonons' energy, the parabola is fitted where it comes nearest to that, and is rough. In the coupling, a split-off band counts by its Boltzmann factor at 300 K, or is left out if it's over 0.04 eV away and flat in some direction. A polaron's mass is the conductivity mass times the factor that Feynman's whole solution gives for the ellipsoid that best fits its band."]}, "run_times": {"this_property": ["r²SCAN DFPT Γ-point phonons, permittivity and Born charges with their ground state (14 atoms, 50 k-points, further k-points of its own for the field's response): 36 s on 16 vCPUs (AMD EPYC).", "r²SCAN single point with band energies (14 atoms, 50 k-points, bands at 105 k-points): 16 s on 16 vCPUs (AMD EPYC).", "r²SCAN single point with band energies, 3 runs (14 atoms, 50 k-points): from 13 s (bands at 20 k-points) to 20 s (bands at 31 k-points) on 4 vCPUs (AMD EPYC), summing to 52 s.", "r²SCAN single point with band energies, 5 runs (14 atoms, 50 k-points, bands at 15 k-points): 14 to 53 s each on 4 vCPUs (Intel Xeon), summing to 2.5 min.", "Together these used 27 vCPU-minutes."]}}